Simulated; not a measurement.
{"formula": "Mn6N", "space_group": "C2/m", "property": "surface energy and work function", "of": {"face": "(0 1 0)", "terminations": ["2 Mn, with 2 Mn at 1.44 Å beneath it as cut", "Mn2N, with 2 Mn at 1.45 Å beneath it as cut"]}, "method": {"name": "r²SCAN on a slab", "program": "dft", "known_error": "In our r²SCAN tests on four faces of Fe and Ni, work functions were 0.25 to 1.0 eV too low, and Fe's mean surface energy matched measurement; other magnets' are untested."}, "notes": ["The slab was started in the crystal's magnetic order, and no other was tried at the face.", "The surface stress is rough: in our test on one face of a metal, it went from 0.8 to 1.9 N/m with the mesh and the thickness.", "The moments are sizes, for each element's outermost atoms, however deep those lie. Each is within a sphere whose radius is about 0.4 of its atom's shortest bond, so a change in that bond at the face changes the value by that alone.", "The cut breaks 56.5 Mn–Mn (2.64 to 2.90 Å) and 9.4 Mn–N (2.04 Å) bonds per nm², for the two new faces together.", "The slab's two sides differ, so its energy and stress are their means, and any pair of numbers is in the order of the terminations.", "The slab is bare and stoichiometric. A learned potential (PET-OMat) chose its cut and starting positions, from which r²SCAN relaxed it, with its middle held. A reconstruction may have been missed, and no other thickness was tried.", "The remaining notes are on the crystal's structure and ground state.", "r²SCAN can give a metal moments that are too large, or that the real one lacks, and can choose the wrong order.", "r²SCAN's large moments on Mn made several metals' volumes over 5% too large in our tests."], "caution": "The crystal's structure or ground state is in some doubt; see the notes after the results.", "values": {"mean_surface_energy_J_per_m2": 1.69, "work_function_eV": [3.58, 3.4], "mean_tensile_surface_stress_averaged_over_directions_N_per_m": 0.8, "outer_atoms_move_out_from_slab_middle_A": [{"Mn": -0.08}, {"Mn": -0.07, "N": -0.15}], "moment_within_spheres_of_topmost_atoms_μB": [{"Mn": 4.22}, {"Mn": 3.35}], "their_moment_within_spheres_in_the_crystal_μB": [{"Mn": 3.29}, {"Mn": 3.11}]}, "structure": {"cell": {"a": 4.735, "b": 8.684, "c": 4.486, "beta": 92.25}, "sites": [["Mn", "4i", 0.3173, 0, 0.7375], ["Mn", "8j", 0.188, 0.1669, 0.2582], ["N", "2a", 0, 0, 0]], "relaxed_in": "r²SCAN", "starting_structure": "a calculated one, made by putting other elements into a structure from the Materials Project or the Crystallography Open Database and relaxing it with the learned potential PET-OMat", "slab": {"atoms": 28, "thickness_A": 17.4, "surface_cell": {"a": 4.49, "b": 4.74, "gamma": 87.7}}}, "ground_state": {"method": "r²SCAN", "program": "dft", "energy_above_hull_meV_per_atom": 6, "magnetic_order": "antiferromagnetic"}, "notes_on_the_results": {"notes": ["Another cut of this face gives 1.66 J/m².", "The remaining notes are on the crystal's structure and ground state.", "The crystal's relaxation began in space group P-31m with 7 atoms in the primitive cell, and didn't keep that symmetry.", "A non-collinear magnetic order, of which none was calculated, is likely to be lower."]}, "run_times": {"this_property": ["The learned potential PET-OMat, first guess at the structure, which DFT may not use (14 atoms): 17 s on 4 vCPUs (Intel Xeon).", "The learned potential PET-OMat, screening and relaxations of candidate slabs, 3 runs (at most 96 atoms): from 51 s (1 face) to 3.4 min (13 faces) on 16 vCPUs, summing to 5.8 min.", "r²SCAN relaxation in a fixed cell, 5 runs (spin-polarised, cell with vacuum): from 2.2 min (42 atoms, 40 k-points, 7 steps) to 4.4 min (70 atoms, 18 k-points, 7 steps) on 16 vCPUs, summing to 15 min.", "r²SCAN single point, 9 runs (spin-polarised): from 47 s (14 atoms, 1,260 k-points) to 4.4 min (14 atoms, 1,395 k-points) on 16 vCPUs (AMD EPYC), summing to 23 min.", "Together these used 12 vCPU-hours.", "These runs were for 5 cuts of its faces together."]}}